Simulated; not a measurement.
{"formula": "Sr6ZnGa3", "space_group": "P2_1/m", "property": "relaxed structure and formation energy", "method": {"name": "r²SCAN", "program": "dft", "known_error": "On alloys and other crystals with few anions or none in our tests, it missed measured formation enthalpies by 0.05 eV per atom and volumes by 1.5% on average. Its competing phases and elements may have used any of our builds. Put on one zero, their energies agreed within 0.13 meV per atom in nine of ten, but about one magnetic run in fifty ended in another state."}, "notes": ["The hull is built from a list of measured and predicted phases of these elements, in the same method. Most of those were relaxed by a learned potential and then loosely by DFT, which in a few left the potential's cell as it was.", "The states at the Fermi level are averaged over about 0.1 eV.", "A label such as Sr1 counts that element's sites, in the structure's order.", "The formation energy is relative to fcc Sr (ferromagnetic in r²SCAN, unlike the real metal; the moments lower that metal by about 8 meV per Sr atom), hcp Zn and α-Ga.", "Our list of phases has no other structure of this formula, so none was compared."], "caution": "Some of these results are doubtful; see the notes after them.", "structure": {"cell": {"a": 11.386, "b": 4.406, "c": 14.999, "beta": 107.5}, "sites": [["Sr", "2e", -0.005, 0.25, 0.3827], ["Sr", "2e", 0.2133, 0.25, 1.0182], ["Sr", "2e", 0.3933, 0.25, 0.3732], ["Sr", "2e", 0.3087, 0.25, 0.619], ["Sr", "2e", 0.5903, 0.25, 0.1354], ["Sr", "2e", 0.8881, 0.25, 0.7897], ["Zn", "2e", 0.5972, 0.25, 0.8041], ["Ga", "2e", 0.1766, 0.25, 0.7872], ["Ga", "2e", 0.7709, 0.25, 0.5468], ["Ga", "2e", 0.8894, 0.25, 0.1514]], "relaxed_in": "r²SCAN", "before_relaxation": {"source": "a guess, made by putting other elements into a known structure and scaling its cell", "space_group": "P2_1/m", "cell": {"a": 9.76, "b": 5.613, "c": 12.857, "beta": 111.1}, "sites": [["Sr", "2e", 0.0254, 0.25, 0.4183], ["Sr", "2e", 0.2433, 0.25, 0.9948], ["Sr", "2e", 0.369, 0.25, 0.3539], ["Sr", "2e", 0.3817, 0.25, 0.6372], ["Sr", "2e", 0.6664, 0.25, 0.1829], ["Sr", "2e", 0.8389, 0.25, 0.8381], ["Zn", "2e", 0.5403, 0.25, 0.9079], ["Ga", "2e", 0.0807, 0.25, 0.7152], ["Ga", "2e", 0.7364, 0.25, 0.532], ["Ga", "2e", 0.9788, 0.25, 0.1365]]}}, "values": {"formation_energy_eV_per_atom": -0.288, "energy_above_hull_meV_per_atom": 62, "cohesive_energy_eV_per_atom": 2.36, "band_gap_eV": 0.0, "states_at_fermi_level_per_eV_per_atom": 0.89, "unenhanced_sommerfeld_coefficient_mJ_per_K2_per_mol_of_atoms": 2.1, "density_g_per_cm3": 3.7, "volume_Å3_per_atom": 35.88, "magnetic_order": "none", "dimensions_of_bonding": 3, "is_polar": false, "nearest_neighbours_Å": {"Ga–Ga": 2.59, "Sr–Ga": 3.24, "Sr–Zn": 3.38}, "neighbours": {"Sr1": "6 Ga (5 at 3.31 to 3.49 and 1 at 4.04 Å) and 7 Sr at 3.92 to 4.21 Å", "Sr2": "3 Ga (2 at 3.30 and 1 at 3.36 Å), 2 Zn at 3.63 Å and 6 Sr at 4.06 to 4.27 Å", "Sr3": "2 Ga at 3.34 Å, 2 Zn at 3.48 Å and 5 Sr (2 at 4.02, 2 at 4.05 and 1 at 4.08 Å)", "Sr4": "3 Ga (2 at 3.24 and 1 at 3.30 Å), 1 Zn at 3.61 Å and 8 Sr at 4.02 to 4.21 Å", "Sr5": "3 Ga (1 at 3.34 and 2 at 3.38 Å), 2 Zn at 3.38 Å and 5 Sr (1 at 4.12, 2 at 4.15 and 2 at 4.27 Å)", "Sr6": "4 Ga (2 at 3.27, 1 at 3.30 and 1 at 3.48 Å), 1 Zn at 3.38 Å and 7 Sr at 3.92 to 4.22 Å", "Zn": "8 Sr at 3.38 to 3.63 Å", "Ga1": "2 Ga at 2.59 Å (117° apart) and 7 Sr at 3.30 to 3.49 Å", "Ga2": "8 Sr (7 at 3.24 to 3.48 and 1 at 4.04 Å)", "Ga3": "2 Ga at 2.59 Å (117° apart) and 6 Sr at 3.27 to 3.34 Å"}, "lowest_mixture_of_other_formulas": [{"formula": "Sr8Ga7", "space_group": "P2_13", "share_of_atoms": 0.643, "formation_energy_eV_per_atom": -0.481, "structure_is_from": "the Materials Project"}, {"formula": "SrZn", "space_group": "Pnma", "share_of_atoms": 0.2, "formation_energy_eV_per_atom": -0.201, "structure_is_from": "the Materials Project"}, {"formula": "Sr", "share_of_atoms": 0.157}], "energy_above_that_mixture_meV_per_atom": 62}, "notes_on_the_results": {"notes": ["DFT reaches this structure both by itself and after a learned potential has taken the relaxation's first steps. No distortion of lower symmetry was looked for, except any that an order of spins or orbitals brings, so the crystal may be unstable against one.", "The crystal's relaxation moved far from the starting structure.", "No moments survive from a start with parallel spins."]}, "run_times": {"relaxation_and_ground_state": ["The learned potential PET-MAD, first guess at the structure, which DFT may not use (20 atoms): 18 s on 4 vCPUs (Intel Xeon).", "r²SCAN single point, 2 runs (20 atoms, 18 k-points, spin-polarised): 2.0 to 2.5 min each on 4 vCPUs (Intel Xeon).", "r²SCAN single point, 2 runs (20 atoms, 48 k-points, light settings): 9 s and 54 s (spin-polarised) on 16 vCPUs (AMD EPYC).", "r²SCAN relaxation, 5 runs (20 atoms): from 19 s (24 k-points, 7 steps) to 2.5 min (60 k-points, 14 steps) on 16 vCPUs, summing to 4.9 min.", "r²SCAN single point with band energies (20 atoms, 72 k-points, bands at 124 k-points): 40 s on 16 vCPUs (AMD EPYC).", "Together these used 2.1 vCPU-hours."]}}